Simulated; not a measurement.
{"series": "Guests on Si's site in GeSi (F-43m)", "what_changes": "the guest", "about": "These values are gathered from the members' own records, and the series may have further members that aren't given here. A pair of members is compared in the methods that have both. The methods disagree on it if two put it in opposite orders, each by more than any stated margin, and it's otherwise too close to tell if one is within that margin. Signs are counted likewise. A percentage is null where the mean size is within the margin. Agreement between methods doesn't show that they're right.", "quantities": [{"quantity": "the donor level, at which it stops being positive, in eV below the conduction-band bottom", "methods_and_checks": ["Each member is one guest atom in a supercell at one k-point, corrected for the cell's size, and usually by a larger cell in r²SCAN, which in narrow gaps has four. With VASP its structures were searched for in PBEsol and relaxed in r²SCAN, with rVV10 where that is named. The hybrids HSE06 and DD-RSH-CAM, in our DFT code, start mainly from those and from each other's, and r²SCAN's levels are set against HSE06's band edges, so the three aren't independent. Spin–orbit coupling is left out. Where an element has several sites, members may be on different ones. A value that isn't settled is left out, and the members' own records have further doubts. On 104 measured levels r²SCAN was 14% of the gap off on average, which passed our mark. It missed on 3d metals on a site and in Ge. On 105 measured levels HSE06 was 13% of the gap off on average, which passed our mark. It missed on 3d metals on a site, on interstitials and in Ge. On 98 measured levels DD-RSH-CAM was 16% of the gap off on average, which passed our mark. It missed on 3d metals on a site, on interstitials, in Ge, on single acceptors, on interstitial hydrogen and on 3d metals. The tests of the method as it's run here weren't blind: the calculation, and our rules for which values count, were refined after results on those cases had been seen, though nothing was fitted to them. In earlier blind tests against measurement, all three passed our mark on hydrogen and missed it on single donors, and r²SCAN passed it on 3d metals and missed it on single acceptors. A level in the gap is never negative, so the tally of signs says nothing here."], "members": [{"member": "Li", "note": "A spread carrier makes it less sure in HSE06. None is counted, though there may be one, in r²SCAN.", "HSE06": 1.04, "DD-RSH-CAM": 0.94}, {"member": "Be", "note": "None is counted, though there may be one, in each method."}, {"member": "B", "note": "None was found in each method."}, {"member": "C", "note": "None was found in each method."}, {"member": "Na", "note": "None is counted, though there may be one, in r²SCAN.", "HSE06": 0.74, "DD-RSH-CAM": 0.68}, {"member": "Mg", "note": "None was found in each method."}, {"member": "Al", "note": "None was found in each method."}, {"member": "P", "note": "A spread carrier makes it less sure in DD-RSH-CAM. It isn't settled in r²SCAN and HSE06.", "DD-RSH-CAM": 0.0}, {"member": "K", "r²SCAN": 0.69, "HSE06": 0.71, "DD-RSH-CAM": 0.65}, {"member": "Ca", "r²SCAN": 0.85, "HSE06": 0.87, "DD-RSH-CAM": 0.8}, {"member": "Sc", "note": "It isn't settled in r²SCAN and HSE06.", "DD-RSH-CAM": 0.99}, {"member": "V", "note": "None was found in HSE06 and DD-RSH-CAM. None is counted, though there may be one, in r²SCAN."}, {"member": "Cr", "note": "None was found in HSE06. None is counted, though there may be one, in r²SCAN. It isn't settled in DD-RSH-CAM."}, {"member": "Mn", "note": "None was found in HSE06. None is counted, though there may be one, in r²SCAN. It isn't settled in DD-RSH-CAM."}, {"member": "Fe", "note": "None is counted, though there may be one, in each method. It was also given starting structures that our other runs suggested, which other members may have lacked."}, {"member": "Co", "note": "None was found in HSE06. It isn't settled in DD-RSH-CAM.", "r²SCAN": 1.08}, {"member": "Ni", "note": "None is counted, though there may be one, in each method. It was also given starting structures that our other runs suggested, which other members may have lacked."}, {"member": "Zn", "note": "None is counted, though there may be one, in each method."}, {"member": "Ga", "note": "None was found in each method."}, {"member": "As", "note": "A spread carrier makes it less sure in HSE06 and DD-RSH-CAM. It isn't settled in r²SCAN.", "HSE06": 0.0, "DD-RSH-CAM": 0.01}, {"member": "Sr", "r²SCAN": 0.82, "HSE06": 0.86, "DD-RSH-CAM": 0.8}, {"member": "Y", "r²SCAN": 0.79, "HSE06": 0.84, "DD-RSH-CAM": 0.78}, {"member": "Zr", "note": "None was found in each method. It was also given starting structures that our other runs suggested, which other members may have lacked."}, {"member": "Nb", "r²SCAN": 0.92, "HSE06": 1.0, "DD-RSH-CAM": 0.82}, {"member": "Ru", "note": "None is counted, though there may be one, in each method."}, {"member": "Rh", "r²SCAN": 0.66, "HSE06": 0.71, "DD-RSH-CAM": 0.63}, {"member": "Pd", "r²SCAN": 0.82, "HSE06": 0.88, "DD-RSH-CAM": 0.8}, {"member": "Ag", "note": "It isn't settled in r²SCAN.", "HSE06": 0.85, "DD-RSH-CAM": 0.74}, {"member": "Cd", "note": "A spread carrier makes it less sure in HSE06 and DD-RSH-CAM. None is counted, though there may be one, in r²SCAN.", "HSE06": 1.01, "DD-RSH-CAM": 0.89}, {"member": "In", "note": "None is counted, though there may be one, in each method."}, {"member": "Sn", "note": "None was found in each method."}, {"member": "Sb", "note": "A hydrogen-like model gives it in each method.", "r²SCAN": 0.02, "HSE06": 0.02, "DD-RSH-CAM": 0.02}, {"member": "Ba", "note": "None is counted, though there may be one, in each method."}, {"member": "La", "r²SCAN": 0.63, "HSE06": 0.63, "DD-RSH-CAM": 0.59}, {"member": "Ce", "note": "It is (+1/−1) in HSE06.", "r²SCAN": 0.58, "HSE06": 0.59, "DD-RSH-CAM": 0.56}, {"member": "Gd", "note": "Its 4f electrons are held in the core.", "r²SCAN": 0.72, "HSE06": 0.75, "DD-RSH-CAM": 0.7}, {"member": "Er", "note": "Its 4f electrons are held in the core.", "r²SCAN": 0.82, "HSE06": 0.87, "DD-RSH-CAM": 0.8}, {"member": "Hf", "note": "None was found in r²SCAN and HSE06. It was also given starting structures that our other runs suggested, which other members may have lacked.", "DD-RSH-CAM": 0.96}, {"member": "Ta", "note": "It was also given starting structures that our other runs suggested, which other members may have lacked.", "r²SCAN": 0.9, "HSE06": 1.01, "DD-RSH-CAM": 0.66}, {"member": "W", "note": "None was found in HSE06 and DD-RSH-CAM. None is counted, though there may be one, in r²SCAN."}, {"member": "Re", "r²SCAN": 0.98, "HSE06": 1.03, "DD-RSH-CAM": 0.91}, {"member": "Ir", "r²SCAN": 0.63, "HSE06": 0.67, "DD-RSH-CAM": 0.59}, {"member": "Pt", "r²SCAN": 0.79, "HSE06": 0.87, "DD-RSH-CAM": 0.79}, {"member": "Au", "note": "None is counted, though there may be one, in r²SCAN.", "HSE06": 0.84, "DD-RSH-CAM": 0.73}, {"member": "Pb", "note": "None was found in each method."}, {"member": "Bi", "note": "A hydrogen-like model gives it in each method.", "r²SCAN": 0.02, "HSE06": 0.02, "DD-RSH-CAM": 0.02}], "agreement": {"margin": 0.05, "all methods": {"on_each_member's_sign": {"agree": 20, "disagree": 0, "too_close_to_tell": 3}, "on_each_pair's_order": {"agree": 179, "disagree": 8, "too_close_to_tell": 66}}, "HSE06 against DD-RSH-CAM": {"on_each_member's_sign": {"agree": 20, "disagree": 0, "too_close_to_tell": 3}, "on_each_pair's_order": {"agree": 179, "disagree": 8, "too_close_to_tell": 66}, "mean_difference": 0.0826, "mean_absolute_difference_as_percent_of_the_mean_size": 12.9, "mean_absolute_difference_in_changes_between_members_as_percent_of_their_mean_size": 26.0}, "r²SCAN against DD-RSH-CAM": {"on_each_member's_sign": {"agree": 15, "disagree": 0, "too_close_to_tell": 2}, "on_each_pair's_order": {"agree": 97, "disagree": 5, "too_close_to_tell": 34}, "mean_difference": 0.0424, "mean_absolute_difference_as_percent_of_the_mean_size": 6.6, "mean_absolute_difference_in_changes_between_members_as_percent_of_their_mean_size": 20.2}}}, {"quantity": "the acceptor level, at which it turns negative, in eV above the valence-band top", "methods_and_checks": ["Each member is one guest atom in a supercell at one k-point, corrected for the cell's size, and usually by a larger cell in r²SCAN, which in narrow gaps has four. With VASP its structures were searched for in PBEsol and relaxed in r²SCAN, with rVV10 where that is named. The hybrids HSE06 and DD-RSH-CAM, in our DFT code, start mainly from those and from each other's, and r²SCAN's levels are set against HSE06's band edges, so the three aren't independent. Spin–orbit coupling is left out. Where an element has several sites, members may be on different ones. A value that isn't settled is left out, and the members' own records have further doubts. On 104 measured levels r²SCAN was 14% of the gap off on average, which passed our mark. It missed on 3d metals on a site and in Ge. On 105 measured levels HSE06 was 13% of the gap off on average, which passed our mark. It missed on 3d metals on a site, on interstitials and in Ge. On 98 measured levels DD-RSH-CAM was 16% of the gap off on average, which passed our mark. It missed on 3d metals on a site, on interstitials, in Ge, on single acceptors, on interstitial hydrogen and on 3d metals. The tests of the method as it's run here weren't blind: the calculation, and our rules for which values count, were refined after results on those cases had been seen, though nothing was fitted to them. In earlier blind tests against measurement, all three passed our mark on hydrogen and missed it on single donors, and r²SCAN passed it on 3d metals and missed it on single acceptors. A level in the gap is never negative, so the tally of signs says nothing here."], "members": [{"member": "Li", "note": "A spread carrier makes it less sure in HSE06. It isn't settled in r²SCAN.", "HSE06": 0.35, "DD-RSH-CAM": 0.38}, {"member": "Be", "note": "A hydrogen-like model gives it in r²SCAN. It isn't settled in HSE06 and DD-RSH-CAM.", "r²SCAN": 0.03}, {"member": "B", "note": "A hydrogen-like model gives it in each method.", "r²SCAN": 0.03, "HSE06": 0.03, "DD-RSH-CAM": 0.03}, {"member": "C", "note": "None was found in each method."}, {"member": "Na", "note": "It is (0/−2) in each method.", "r²SCAN": 0.79, "HSE06": 0.74, "DD-RSH-CAM": 0.7}, {"member": "Mg", "note": "A spread carrier makes it less sure in HSE06 and DD-RSH-CAM.", "r²SCAN": 0.35, "HSE06": 0.44, "DD-RSH-CAM": 0.49}, {"member": "Al", "note": "A hydrogen-like model gives it in r²SCAN. A spread carrier makes it less sure in HSE06 and DD-RSH-CAM.", "r²SCAN": 0.03}, {"member": "P", "note": "None was found in DD-RSH-CAM. None is counted, though there may be one, in r²SCAN and HSE06."}, {"member": "K", "r²SCAN": 0.76, "HSE06": 0.74, "DD-RSH-CAM": 0.68}, {"member": "Ca", "r²SCAN": 0.54, "HSE06": 0.47, "DD-RSH-CAM": 0.44}, {"member": "V", "note": "A spread carrier makes it less sure in DD-RSH-CAM.", "r²SCAN": 0.11, "HSE06": 0.18, "DD-RSH-CAM": 0.29}, {"member": "Cr", "r²SCAN": 0.77, "HSE06": 0.63, "DD-RSH-CAM": 0.61}, {"member": "Mn", "r²SCAN": 0.57, "HSE06": 0.46, "DD-RSH-CAM": 0.45}, {"member": "Fe", "note": "It was also given starting structures that our other runs suggested, which other members may have lacked.", "r²SCAN": 0.5, "HSE06": 0.33, "DD-RSH-CAM": 0.3}, {"member": "Co", "r²SCAN": 0.52, "HSE06": 0.36, "DD-RSH-CAM": 0.33}, {"member": "Ni", "note": "It was also given starting structures that our other runs suggested, which other members may have lacked.", "r²SCAN": 0.57, "HSE06": 0.26, "DD-RSH-CAM": 0.28}, {"member": "Zn", "note": "It is probably shallower than is given in r²SCAN. A spread carrier makes it less sure in HSE06 and DD-RSH-CAM.", "r²SCAN": 0.23, "HSE06": 0.31, "DD-RSH-CAM": 0.36}, {"member": "Ga", "note": "A hydrogen-like model gives it in r²SCAN. A spread carrier makes it less sure in HSE06 and DD-RSH-CAM.", "r²SCAN": 0.03}, {"member": "As", "note": "None was found in HSE06 and DD-RSH-CAM. None is counted, though there may be one, in r²SCAN."}, {"member": "Sr", "r²SCAN": 0.66, "HSE06": 0.63, "DD-RSH-CAM": 0.59}, {"member": "Y", "r²SCAN": 0.44, "HSE06": 0.35, "DD-RSH-CAM": 0.31}, {"member": "Zr", "note": "None was found in each method. It was also given starting structures that our other runs suggested, which other members may have lacked."}, {"member": "Nb", "r²SCAN": 0.44, "HSE06": 0.44, "DD-RSH-CAM": 0.38}, {"member": "Ru", "r²SCAN": 1.04, "HSE06": 1.0, "DD-RSH-CAM": 0.96}, {"member": "Rh", "r²SCAN": 0.88, "HSE06": 0.79, "DD-RSH-CAM": 0.75}, {"member": "Pd", "r²SCAN": 0.8, "HSE06": 0.76, "DD-RSH-CAM": 0.76}, {"member": "Ag", "r²SCAN": 0.66, "HSE06": 0.61, "DD-RSH-CAM": 0.63}, {"member": "Cd", "note": "A spread carrier makes it less sure in HSE06 and DD-RSH-CAM. It isn't settled in r²SCAN.", "HSE06": 0.42, "DD-RSH-CAM": 0.47}, {"member": "In", "note": "A spread carrier makes it less sure in HSE06 and DD-RSH-CAM.", "HSE06": 0.22, "DD-RSH-CAM": 0.27}, {"member": "Sn", "note": "None was found in each method."}, {"member": "Sb", "note": "None is counted, though there may be one, in each method."}, {"member": "Ba", "r²SCAN": 0.75, "HSE06": 0.73, "DD-RSH-CAM": 0.65}, {"member": "La", "r²SCAN": 0.59, "HSE06": 0.53, "DD-RSH-CAM": 0.51}, {"member": "Ce", "note": "It is (+1/−1) in HSE06.", "r²SCAN": 0.57, "HSE06": 0.5, "DD-RSH-CAM": 0.47}, {"member": "Gd", "note": "Its 4f electrons are held in the core.", "r²SCAN": 0.5, "HSE06": 0.42, "DD-RSH-CAM": 0.39}, {"member": "Er", "note": "Its 4f electrons are held in the core.", "r²SCAN": 0.48, "HSE06": 0.38, "DD-RSH-CAM": 0.34}, {"member": "Hf", "note": "None was found in each method. It was also given starting structures that our other runs suggested, which other members may have lacked."}, {"member": "Ta", "note": "It was also given starting structures that our other runs suggested, which other members may have lacked.", "r²SCAN": 0.67, "HSE06": 0.67, "DD-RSH-CAM": 0.61}, {"member": "W", "note": "None was found in DD-RSH-CAM.", "r²SCAN": 1.05, "HSE06": 1.06}, {"member": "Re", "r²SCAN": 0.41, "HSE06": 0.41, "DD-RSH-CAM": 0.38}, {"member": "Ir", "r²SCAN": 0.91, "HSE06": 0.82, "DD-RSH-CAM": 0.78}, {"member": "Pt", "r²SCAN": 0.81, "HSE06": 0.78, "DD-RSH-CAM": 0.78}, {"member": "Au", "r²SCAN": 0.67, "HSE06": 0.61, "DD-RSH-CAM": 0.61}, {"member": "Pb", "note": "None was found in each method."}, {"member": "Bi", "note": "None was found in each method."}]}, {"quantity": "formation energy from the elements at 0 K, with the Fermi level in mid-gap, in eV", "methods_and_checks": ["The guest comes from its element at 0 K, and any atom that it replaces returns to its own, so no compound limits their chemical potentials. The Fermi level is in the middle of HSE06's gap, and each method has its own lowest charge there. The elements have r²SCAN's structures and magnetic orders in each method, but for weak moments and moves worth under 0.05 eV, and any change that r²SCAN found in a larger supercell is added in each. Unless it's noted otherwise, the r²SCAN and rev-vdW-DF2 values are VASP's, shifted by our DFT code's difference from it on single points in r²SCAN. The HSE06 value comes from the same code and supercells as its levels, with no dispersion forces. The rev-vdW-DF2 value comes from single points in VASP on r²SCAN's structures and spins, at each charge within 0.5 eV of the lowest in r²SCAN. HSE06's and rev-vdW-DF2's formation energies haven't been checked against measurements."], "members": [{"member": "Li", "HSE06": 2.35}, {"member": "Be", "r²SCAN": 1.01, "HSE06": 1.04, "rev-vdW-DF2": 0.65}, {"member": "B", "r²SCAN": 0.74, "HSE06": 0.76, "rev-vdW-DF2": 0.46}, {"member": "C", "r²SCAN": 2.4, "HSE06": 2.45, "rev-vdW-DF2": 1.98}, {"member": "Na", "r²SCAN": 3.13, "HSE06": 3.48, "rev-vdW-DF2": 2.71}, {"member": "Mg", "note": "The charge in mid-gap is −1 in r²SCAN, −1 in HSE06, −2 in rev-vdW-DF2.", "r²SCAN": 1.8, "HSE06": 1.84, "rev-vdW-DF2": 1.7}, {"member": "Al"}, {"member": "P", "r²SCAN": 0.31, "rev-vdW-DF2": 0.28}, {"member": "K", "r²SCAN": 3.93, "HSE06": 4.31, "rev-vdW-DF2": 3.32}, {"member": "Ca", "r²SCAN": 2.25, "HSE06": 2.55, "rev-vdW-DF2": 1.73}, {"member": "V", "note": "HSE06's value rests on elemental V, and a hybrid is poorly suited to a metal with partly filled d bands.", "r²SCAN": 1.76, "HSE06": 1.41, "rev-vdW-DF2": 2.21}, {"member": "Cr", "note": "HSE06's value rests on elemental Cr, and a hybrid is poorly suited to a magnetic metal.", "r²SCAN": 1.94, "HSE06": 2.14, "rev-vdW-DF2": 2.13}, {"member": "Mn", "note": "The charge in mid-gap is 0 in r²SCAN, −1 in HSE06, 0 in rev-vdW-DF2. HSE06's value rests on elemental Mn, and a hybrid is poorly suited to a magnetic metal.", "r²SCAN": 1.42, "HSE06": 1.27, "rev-vdW-DF2": 1.72}, {"member": "Fe", "note": "The charge in mid-gap is −1 in r²SCAN, −1 in HSE06, 0 in rev-vdW-DF2. HSE06's value rests on elemental Fe, and a hybrid is poorly suited to a magnetic metal. It was also given starting structures that our other runs suggested, which other members may have lacked.", "r²SCAN": 2.1, "HSE06": 1.88, "rev-vdW-DF2": 2.25}, {"member": "Co", "note": "The charge in mid-gap is −1 in r²SCAN, −1 in HSE06, 0 in rev-vdW-DF2. HSE06's value rests on elemental Co, and a hybrid is poorly suited to a magnetic metal.", "r²SCAN": 1.76, "HSE06": 1.53, "rev-vdW-DF2": 1.52}, {"member": "Ni", "note": "The charge in mid-gap is 0 in r²SCAN, −1 in HSE06, 0 in rev-vdW-DF2. HSE06's value rests on elemental Ni, and a hybrid is poorly suited to a magnetic metal. It was also given starting structures that our other runs suggested, which other members may have lacked.", "r²SCAN": 1.62, "HSE06": 1.54, "rev-vdW-DF2": 1.23}, {"member": "Zn", "note": "The charge in mid-gap is −2 in r²SCAN, −1 in HSE06, −2 in rev-vdW-DF2.", "r²SCAN": 1.21, "HSE06": 1.31, "rev-vdW-DF2": 1.09}, {"member": "Ga", "r²SCAN": 0.01, "HSE06": 0.07, "rev-vdW-DF2": 0.06}, {"member": "As", "r²SCAN": 0.34, "HSE06": 0.31, "rev-vdW-DF2": 0.34}, {"member": "Sr", "r²SCAN": 2.54, "HSE06": 2.83, "rev-vdW-DF2": 2.06}, {"member": "Y", "note": "HSE06's value rests on elemental Y, and a hybrid is poorly suited to a metal with partly filled d bands.", "r²SCAN": 1.72, "HSE06": 1.77, "rev-vdW-DF2": 1.35}, {"member": "Zr", "note": "HSE06's value rests on elemental Zr, and a hybrid is poorly suited to a metal with partly filled d bands. It was also given starting structures that our other runs suggested, which other members may have lacked.", "r²SCAN": 1.82, "HSE06": 1.99, "rev-vdW-DF2": 1.76}, {"member": "Nb", "note": "The charge in mid-gap is −1 in r²SCAN, −1 in HSE06, 0 in rev-vdW-DF2. HSE06's value rests on elemental Nb, and a hybrid is poorly suited to a metal with partly filled d bands.", "r²SCAN": 2.77, "HSE06": 2.91, "rev-vdW-DF2": 3.14}, {"member": "Ru", "note": "HSE06's value rests on elemental Ru, and a hybrid is poorly suited to a metal with partly filled d bands.", "r²SCAN": 1.35, "HSE06": 1.27, "rev-vdW-DF2": 1.47}, {"member": "Rh", "note": "HSE06's value rests on elemental Rh, and a hybrid is poorly suited to a metal with partly filled d bands.", "r²SCAN": 0.88, "HSE06": 0.74, "rev-vdW-DF2": 0.9}, {"member": "Pd", "note": "HSE06's value rests on elemental Pd, and a hybrid is poorly suited to a metal with partly filled d bands.", "r²SCAN": 1.16, "HSE06": 1.1, "rev-vdW-DF2": 0.96}, {"member": "Ag", "r²SCAN": 2.32, "HSE06": 2.57, "rev-vdW-DF2": 2.05}, {"member": "Cd", "r²SCAN": 1.86, "HSE06": 2.08, "rev-vdW-DF2": 1.79}, {"member": "In", "r²SCAN": 0.75, "HSE06": 0.87, "rev-vdW-DF2": 0.96}, {"member": "Sn", "r²SCAN": 0.39, "HSE06": 0.4, "rev-vdW-DF2": 0.48}, {"member": "Sb", "r²SCAN": 0.71, "HSE06": 0.68, "rev-vdW-DF2": 0.87}, {"member": "Ba", "r²SCAN": 2.76, "HSE06": 2.97, "rev-vdW-DF2": 2.26}, {"member": "La", "note": "The charge in mid-gap is 0 in r²SCAN, −1 in HSE06, −1 in rev-vdW-DF2. HSE06's value rests on elemental La, and a hybrid is poorly suited to a metal with partly filled d bands.", "r²SCAN": 1.97, "HSE06": 2.08, "rev-vdW-DF2": 1.67}, {"member": "Ce", "note": "The charge in mid-gap is 0 in r²SCAN, −1 in HSE06, −1 in rev-vdW-DF2. HSE06's value rests on elemental Ce, and a hybrid is poorly suited to a metal with partly filled d bands.", "r²SCAN": 2.0, "HSE06": 1.32, "rev-vdW-DF2": 2.01}, {"member": "Gd", "note": "The 4f electrons of Gd are held in the core, in the metal too, which may move all these values alike by some tenths of an eV. Its 4f electrons are held in the core.", "r²SCAN": 1.81, "HSE06": 1.88, "rev-vdW-DF2": 1.5}, {"member": "Er", "note": "The 4f electrons of Er are held in the core, in the metal too, which may move all these values alike by some tenths of an eV. Its 4f electrons are held in the core.", "r²SCAN": 1.77, "HSE06": 1.85, "rev-vdW-DF2": 1.46}, {"member": "Hf", "note": "HSE06's value rests on elemental Hf, and a hybrid is poorly suited to a metal with partly filled d bands. It was also given starting structures that our other runs suggested, which other members may have lacked.", "r²SCAN": 1.92, "HSE06": 2.14, "rev-vdW-DF2": 2.16}, {"member": "Ta", "note": "HSE06's value rests on elemental Ta, and a hybrid is poorly suited to a metal with partly filled d bands. It was also given starting structures that our other runs suggested, which other members may have lacked.", "r²SCAN": 3.23, "HSE06": 3.41, "rev-vdW-DF2": 3.49}, {"member": "W", "note": "HSE06's value rests on elemental W, and a hybrid is poorly suited to a metal with partly filled d bands.", "r²SCAN": 3.6, "HSE06": 3.87, "rev-vdW-DF2": 3.88}, {"member": "Re", "note": "HSE06's value rests on elemental Re, and a hybrid is poorly suited to a metal with partly filled d bands.", "r²SCAN": 3.14, "HSE06": 3.3, "rev-vdW-DF2": 3.24}, {"member": "Ir", "note": "HSE06's value rests on elemental Ir, and a hybrid is poorly suited to a metal with partly filled d bands.", "r²SCAN": 1.13, "HSE06": 1.18, "rev-vdW-DF2": 1.25}, {"member": "Pt", "note": "HSE06's value rests on elemental Pt, and a hybrid is poorly suited to a metal with partly filled d bands.", "r²SCAN": 0.73, "HSE06": 0.74, "rev-vdW-DF2": 0.68}, {"member": "Au", "r²SCAN": 1.61, "HSE06": 1.86, "rev-vdW-DF2": 1.46}, {"member": "Pb", "r²SCAN": 1.06, "HSE06": 1.1, "rev-vdW-DF2": 1.3}, {"member": "Bi", "r²SCAN": 1.32, "HSE06": 1.29, "rev-vdW-DF2": 1.42}]}, {"quantity": "its charge with the Fermi level in mid-gap", "methods_and_checks": ["Each member is one guest atom in a supercell at one k-point, corrected for the cell's size, and usually by a larger cell in r²SCAN, which in narrow gaps has four. With VASP its structures were searched for in PBEsol and relaxed in r²SCAN, with rVV10 where that is named. The hybrids HSE06 and DD-RSH-CAM, in our DFT code, start mainly from those and from each other's, and r²SCAN's levels are set against HSE06's band edges, so the three aren't independent. Spin–orbit coupling is left out. Where an element has several sites, members may be on different ones. A value that isn't settled is left out, and the members' own records have further doubts. On 104 measured levels r²SCAN was 14% of the gap off on average, which passed our mark. It missed on 3d metals on a site and in Ge. On 105 measured levels HSE06 was 13% of the gap off on average, which passed our mark. It missed on 3d metals on a site, on interstitials and in Ge. On 98 measured levels DD-RSH-CAM was 16% of the gap off on average, which passed our mark. It missed on 3d metals on a site, on interstitials, in Ge, on single acceptors, on interstitial hydrogen and on 3d metals. The tests of the method as it's run here weren't blind: the calculation, and our rules for which values count, were refined after results on those cases had been seen, though nothing was fitted to them. In earlier blind tests against measurement, all three passed our mark on hydrogen and missed it on single donors, and r²SCAN passed it on 3d metals and missed it on single acceptors. In the tallies, a charge of 0 or two equal charges count as too close to tell."], "members": [{"member": "Li", "HSE06": -1.0, "DD-RSH-CAM": -1.0}, {"member": "Be", "r²SCAN": -2.0, "HSE06": -2.0, "DD-RSH-CAM": -2.0}, {"member": "B", "r²SCAN": -1.0, "HSE06": -1.0, "DD-RSH-CAM": -1.0}, {"member": "C", "r²SCAN": 0.0, "HSE06": 0.0, "DD-RSH-CAM": 0.0}, {"member": "Na", "r²SCAN": 0.0, "HSE06": 0.0, "DD-RSH-CAM": 0.0}, {"member": "Mg", "r²SCAN": -1.0, "HSE06": -1.0, "DD-RSH-CAM": -1.0}, {"member": "Al", "r²SCAN": -1.0, "HSE06": -1.0, "DD-RSH-CAM": -1.0}, {"member": "P", "r²SCAN": 1.0, "DD-RSH-CAM": 1.0}, {"member": "K", "r²SCAN": 0.0, "HSE06": 0.0, "DD-RSH-CAM": 0.0}, {"member": "Ca", "r²SCAN": -1.0, "HSE06": -1.0, "DD-RSH-CAM": -1.0}, {"member": "V", "r²SCAN": -1.0, "HSE06": -1.0, "DD-RSH-CAM": -1.0}, {"member": "Cr", "r²SCAN": 0.0, "HSE06": 0.0}, {"member": "Mn", "r²SCAN": 0.0, "HSE06": -1.0}, {"member": "Fe", "note": "It was also given starting structures that our other runs suggested, which other members may have lacked.", "r²SCAN": -1.0, "HSE06": -1.0, "DD-RSH-CAM": -1.0}, {"member": "Co", "r²SCAN": -1.0, "HSE06": -1.0}, {"member": "Ni", "note": "It was also given starting structures that our other runs suggested, which other members may have lacked.", "r²SCAN": 0.0, "HSE06": -1.0, "DD-RSH-CAM": -1.0}, {"member": "Zn", "r²SCAN": -2.0, "HSE06": -1.0, "DD-RSH-CAM": -1.0}, {"member": "Ga", "r²SCAN": -1.0, "HSE06": -1.0, "DD-RSH-CAM": -1.0}, {"member": "As", "r²SCAN": 1.0, "HSE06": 1.0, "DD-RSH-CAM": 1.0}, {"member": "Sr", "r²SCAN": 0.0, "HSE06": 0.0, "DD-RSH-CAM": 0.0}, {"member": "Y", "r²SCAN": -1.0, "HSE06": -1.0, "DD-RSH-CAM": -1.0}, {"member": "Zr", "note": "It was also given starting structures that our other runs suggested, which other members may have lacked.", "r²SCAN": 0.0, "HSE06": 0.0, "DD-RSH-CAM": 0.0}, {"member": "Nb", "r²SCAN": -1.0, "HSE06": -1.0, "DD-RSH-CAM": -1.0}, {"member": "Ru", "r²SCAN": 0.0, "HSE06": 0.0, "DD-RSH-CAM": 0.0}, {"member": "Rh", "r²SCAN": 0.0, "HSE06": 0.0, "DD-RSH-CAM": 0.0}, {"member": "Pd", "r²SCAN": 0.0, "HSE06": 0.0, "DD-RSH-CAM": 0.0}, {"member": "Ag", "r²SCAN": 0.0, "HSE06": 0.0, "DD-RSH-CAM": 0.0}, {"member": "Cd", "r²SCAN": -1.0, "HSE06": -1.0, "DD-RSH-CAM": -1.0}, {"member": "In", "r²SCAN": -1.0, "HSE06": -1.0, "DD-RSH-CAM": -1.0}, {"member": "Sn", "r²SCAN": 0.0, "HSE06": 0.0, "DD-RSH-CAM": 0.0}, {"member": "Sb", "r²SCAN": 1.0, "HSE06": 1.0, "DD-RSH-CAM": 1.0}, {"member": "Ba", "r²SCAN": 0.0, "HSE06": 0.0, "DD-RSH-CAM": 0.0}, {"member": "La", "r²SCAN": 0.0, "HSE06": -1.0, "DD-RSH-CAM": 0.0}, {"member": "Ce", "r²SCAN": 0.0, "HSE06": -1.0, "DD-RSH-CAM": -1.0}, {"member": "Gd", "note": "Its 4f electrons are held in the core.", "r²SCAN": -1.0, "HSE06": -1.0, "DD-RSH-CAM": -1.0}, {"member": "Er", "note": "Its 4f electrons are held in the core.", "r²SCAN": -1.0, "HSE06": -1.0, "DD-RSH-CAM": -1.0}, {"member": "Hf", "note": "It was also given starting structures that our other runs suggested, which other members may have lacked.", "r²SCAN": 0.0, "HSE06": 0.0, "DD-RSH-CAM": 0.0}, {"member": "Ta", "note": "It was also given starting structures that our other runs suggested, which other members may have lacked.", "r²SCAN": 0.0, "HSE06": 0.0, "DD-RSH-CAM": 0.0}, {"member": "W", "r²SCAN": 0.0, "HSE06": 0.0, "DD-RSH-CAM": 0.0}, {"member": "Re", "r²SCAN": -1.0, "HSE06": -1.0, "DD-RSH-CAM": -1.0}, {"member": "Ir", "r²SCAN": 0.0, "HSE06": 0.0, "DD-RSH-CAM": 0.0}, {"member": "Pt", "r²SCAN": 0.0, "HSE06": 0.0, "DD-RSH-CAM": 0.0}, {"member": "Au", "r²SCAN": 0.0, "HSE06": 0.0, "DD-RSH-CAM": 0.0}, {"member": "Pb", "r²SCAN": 0.0, "HSE06": 0.0, "DD-RSH-CAM": 0.0}, {"member": "Bi", "r²SCAN": 1.0, "HSE06": 1.0, "DD-RSH-CAM": 1.0}], "agreement": {"all methods": {"on_each_member's_sign": {"agree": 22, "disagree": 0, "too_close_to_tell": 23}, "on_each_pair's_order": {"agree": 521, "disagree": 0, "too_close_to_tell": 462}}, "r²SCAN against HSE06": {"on_each_member's_sign": {"agree": 20, "disagree": 0, "too_close_to_tell": 23}, "on_each_pair's_order": {"agree": 462, "disagree": 0, "too_close_to_tell": 441}, "mean_difference": 0.0698, "mean_absolute_difference_as_percent_of_the_mean_size": 20.0, "mean_absolute_difference_in_changes_between_members_as_percent_of_their_mean_size": 31.7}, "DD-RSH-CAM against HSE06": {"on_each_member's_sign": {"agree": 22, "disagree": 0, "too_close_to_tell": 19}, "on_each_pair's_order": {"agree": 475, "disagree": 0, "too_close_to_tell": 345}, "mean_difference": 0.0244, "mean_absolute_difference_as_percent_of_the_mean_size": 4.2, "mean_absolute_difference_in_changes_between_members_as_percent_of_their_mean_size": 7.0}}}, {"quantity": "the distance from the guest to its nearest atom at that charge, in Å", "methods_and_checks": ["It is VASP's, in the first supercell, after a search in PBEsol, and wasn't checked against measurement. Each functional relaxes from the last one's structure, and stops once it's predicted to gain under 8 meV more (16 in r²SCAN, after its first step), so distances may be a few hundredths of an Å off its own minimum, or still the last one's."], "members": [{"member": "Be", "r²SCAN": 2.21}, {"member": "B", "r²SCAN": 2.15}, {"member": "C", "r²SCAN": 2.12}, {"member": "Na", "r²SCAN": 2.64}, {"member": "Mg", "r²SCAN": 2.47}, {"member": "Al", "r²SCAN": 2.42}, {"member": "P", "r²SCAN": 2.42}, {"member": "K", "r²SCAN": 2.76}, {"member": "Ca", "r²SCAN": 2.73}, {"member": "V", "r²SCAN": 2.43}, {"member": "Cr", "r²SCAN": 2.43}, {"member": "Mn", "r²SCAN": 2.44}, {"member": "Fe", "note": "It was also given starting structures that our other runs suggested, which other members may have lacked.", "r²SCAN": 2.39}, {"member": "Co", "r²SCAN": 2.3}, {"member": "Ni", "note": "It was also given starting structures that our other runs suggested, which other members may have lacked.", "r²SCAN": 2.26}, {"member": "Zn", "r²SCAN": 2.34}, {"member": "Ga", "r²SCAN": 2.4}, {"member": "As", "r²SCAN": 2.49}, {"member": "Sr", "r²SCAN": 2.78}, {"member": "Y", "r²SCAN": 2.73}, {"member": "Zr", "note": "It was also given starting structures that our other runs suggested, which other members may have lacked.", "r²SCAN": 2.55}, {"member": "Nb", "r²SCAN": 2.5}, {"member": "Ru", "r²SCAN": 2.38}, {"member": "Rh", "r²SCAN": 2.36}, {"member": "Pd", "r²SCAN": 2.37}, {"member": "Ag", "r²SCAN": 2.44}, {"member": "Cd", "r²SCAN": 2.47}, {"member": "In", "r²SCAN": 2.52}, {"member": "Sn", "r²SCAN": 2.56}, {"member": "Sb", "r²SCAN": 2.6}, {"member": "Ba", "r²SCAN": 2.85}, {"member": "La", "r²SCAN": 2.8}, {"member": "Ce", "r²SCAN": 2.77}, {"member": "Gd", "note": "Its 4f electrons are held in the core.", "r²SCAN": 2.73}, {"member": "Er", "note": "Its 4f electrons are held in the core.", "r²SCAN": 2.72}, {"member": "Hf", "note": "It was also given starting structures that our other runs suggested, which other members may have lacked.", "r²SCAN": 2.56}, {"member": "Ta", "note": "It was also given starting structures that our other runs suggested, which other members may have lacked.", "r²SCAN": 2.51}, {"member": "W", "r²SCAN": 2.47}, {"member": "Re", "r²SCAN": 2.37}, {"member": "Ir", "r²SCAN": 2.37}, {"member": "Pt", "r²SCAN": 2.36}, {"member": "Au", "r²SCAN": 2.41}, {"member": "Pb", "r²SCAN": 2.6}, {"member": "Bi", "r²SCAN": 2.66}]}]}